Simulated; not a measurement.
{"formula": "SrMnAuP", "space_group": "P4/nmm", "property": "magnetic ground state among collinear orders", "method": {"name": "r²SCAN", "program": "dft", "known_error": "On metals of V to Ni other than oxides and halides in our tests, it told rightly whether a magnet has a net moment or is an antiferromagnet in 82 of 96, made strong magnets' net moments 14% too large on average, and gave moments to 13 of 22 that have no magnetic order. Its competing phases and elements may have used any of our builds. Put on one zero, their energies agreed within 0.13 meV per atom in nine of ten, but about one magnetic run in fifty ended in another state."}, "notes": ["The moments are spins alone, and a site's is that within a sphere whose radius is about 0.4 of its atom's shortest bond.", "The values with spin–orbit coupling rest on a further run, with no atom moved and the spins started along c. All the others leave it out.", "Plain r²SCAN's moments in the antiferromagnetic metals that we tested were about right where the measured ones are large, but 1 to 2 μB too high where those are about 2 μB or less. Plain r²SCAN also gives moments, small or large, to many metals that have no magnetic order."], "caution": "Some of these results are doubtful; see the notes after them.", "values": {"magnetic_order": "antiferromagnetic", "kind_of_order_is_decided_in_this_method": true, "net_moment_μB_per_formula_unit": 0.0, "site_moments_μB": {"Mn": [3.6, -3.6]}, "with_spin_orbit": {"sizes_of_spin_moments_μB": {"Mn": 3.6}}, "without_it_on_the_same_k_points": {"sizes_of_spin_moments_μB": {"Mn": 3.6}}, "list_of_orders": [{"order": "the ground state's order (spins opposed in all of the Mn–Mn pairs at 2.80 Å and all at 11.07 Å)", "energy_meV_per_magnetic_atom": -410}, {"order": "spins opposed in all of the Mn–Mn pairs at 2.80 Å and none at 11.07 Å", "energy_meV_per_magnetic_atom": -408}, {"order": "spins opposed in half of the Mn–Mn pairs at 2.80 Å and all at 11.07 Å", "energy_meV_per_magnetic_atom": -305}, {"order": "spins opposed in half of the Mn–Mn pairs at 2.80 Å and none at 11.07 Å", "energy_meV_per_magnetic_atom": -258}, {"order": "parallel spins", "energy_meV_per_magnetic_atom": 0}]}, "structure": {"origin_choice": 2, "cell": {"a": 3.957, "c": 11.072}, "sites": [["Sr", "2c", 0.25, 0.25, 0.2699], ["Mn", "2a", 0.75, 0.25, 0], ["Au", "2b", 0.75, 0.25, 0.5], ["P", "2c", 0.25, 0.25, 0.8721]], "relaxed_in": "r²SCAN", "starting_structure": "a calculated one from the Alexandria database"}, "ground_state": {"method": "r²SCAN", "program": "dft", "energy_above_hull_meV_per_atom": 61}, "notes_on_the_results": {"notes": ["By their coarse meshes of k-points, the list's energies can be several meV off.", "Spins are opposed in all of the Mn–Mn pairs at 2.80 Å and in none at 3.96 Å.", "This is the lowest state found from 24 collinear starts. The list's distances and energies, per Mn, are from rougher runs with fewer k-points, on one structure close to the final one. With the two compared states relaxed and with the full k-points, this state lies 399 meV per Mn below parallel spins. The list leaves out further states, from +1.1 up."]}}